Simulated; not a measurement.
{"formula": "TlLuGeTe3", "space_group": "P2_1/m", "property": "Bader charges", "method": {"name": "r²SCAN+rVV10, with Bader's analysis of the density", "program": "our DFT code", "known_error": "In our tests on over 100 crystals, our DFT code's and VASP's mean charges of an element differed by 0.01 e in the median, and by about 0.3 e at most, in perchlorates, where our DFT code's match a calculation with all the electrons."}, "notes": ["Sites are numbered by element in the order of the structure's list, and are given only where an element's atoms differ by 0.05 e or more.", "A Bader charge is not an oxidation state: in a salt it's usually smaller, and in an alloy it also counts how the atoms share the space.", "Our own script averages the atoms' charges, and gives any maximum of the density on a bond between two like atoms of a non-metal or metalloid to those atoms.", "The values leave out spin–orbit coupling.", "The remaining notes are on the crystal's structure and ground state.", "Without spin–orbit coupling, a narrow gap in r²SCAN+rVV10 of a compound of Sb, Te, Hg or Tl can be too wide as well as too narrow.", "With spin–orbit coupling a gap in r²SCAN+rVV10 is usually too narrow, so it needn't be nearer the real one than the gap without."], "values": {"mean_charges_e": {"Tl": 0.51, "Lu": 1.79, "Ge": 0.32, "Te": -0.88}, "charges_of_unlike_sites_e": {"Te1": -0.84, "Te2": -1.15, "Te3": -0.64}, "mean_basin_volumes_Å3": {"Tl": 31.1, "Lu": 15.7, "Ge": 21.1, "Te": 42.0}}, "structure": {"cell": {"a": 8.757, "b": 4.186, "c": 11.282, "beta": 107.26}, "sites": [["Tl", "2e", 0.2366, 0.25, 0.2867], ["Lu", "2e", 0.6366, 0.25, 0.1586], ["Ge", "2e", 0.1213, 0.25, 0.5526], ["Te", "2e", 0.1034, 0.25, 0.7863], ["Te", "2e", 0.6218, 0.25, 0.8906], ["Te", "2e", 0.6585, 0.25, 0.4318]], "relaxed_in": "r²SCAN+rVV10", "starting_structure": "a calculated one from the Open Quantum Materials Database"}, "ground_state": {"method": "r²SCAN+rVV10", "program": "our DFT code", "energy_above_hull_meV_per_atom": 33, "magnetic_order": "none"}, "run_times": {"this_property": ["Our DFT code, r²SCAN+rVV10 single point with Bader charges (12 atoms, 108 k-points): 17 s on 16 vCPUs (Intel Xeon)."]}}